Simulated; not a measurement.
{"formula": "Er2Mg", "space_group": "I4/mmm", "property": "orbital make-up of the electronic states", "method": {"name": "r²SCAN, with Löwdin's projections of the states", "program": "our DFT code", "known_error": "In our tests on 61 crystals, our DFT code and VASP agreed within 0.05 eV on a centre and 1 point on a share nine times in ten, but another choice of orbitals often changes a share by 10 to 60% of itself, and typically moves a centre by 0.1 eV, or by 0.3 for an early metal's d and 0.7 for a metal's p."}, "notes": ["Our DFT code projects the states on free atoms' orbitals, made orthogonal by Löwdin's method, and our own script averages over energy, so counts and shares are approximate.", "A shell's centre is the mean energy of the middle 80% of its filled states, over all its element's atoms, and its marks are the means around their 10% and 90% points. Its count includes its share of the bonds, so a formally empty shell has one too.", "Energies are from the Fermi level, and states are counted down to −17 eV. A shell may have gaps between its marks, so its centre is a mean and needn't be a level. Weight in a distant band can pull a mark far out, and the centre too.", "Densities of states are of both spins, and are converged to about 5%, except beside narrow peaks and in dips. Those at the Fermi level are averaged over about 0.1 eV, so beside a steep edge they take in its tail.", "The rest of the states lies in shells that aren't named, such as most elements' outer s, or in no orbital, as between the atoms. Most metals' empty p shells aren't projected on, so their neighbours' counts and shares take in part of that weight.", "The d shell of Er is wide enough to take in part of the neighbours' states, so its weight in the filled states and at the Fermi level can be too high.", "The remaining notes are on the crystal's structure and ground state.", "Er is calculated as trivalent, with its 4f electrons held in the core, so their moment and levels are left out. Its PAW file is pslibrary's, regenerated with an added f projector that was set by agreement with VASP.", "r²SCAN can give a metal moments that are too large, or that the real one lacks, and can choose the wrong order."], "values": {"filled_shells": {"Er 5d": {"electrons_per_atom": 2.3, "centre_eV": -1.05, "lower_mark_eV": -2.6, "upper_mark_eV": -0.2}}, "states_at_the_fermi_level_per_eV_per_atom": 0.71, "mean_states_per_eV_per_atom_in_ranges_from_the_fermi_level": {"−1.5 to 0 eV": 0.91, "−0.3 to 0 eV": 0.88, "0 to 0.3 eV": 0.7, "0 to 1.5 eV": 0.8}, "shares_at_the_fermi_level_percent": {"Er 5d": 71, "the rest": 29}, "states_at_the_fermi_level_per_eV_per_atom_of_its_element": {"Er 5d": 0.75}}, "structure": {"cell": {"a": 3.582, "c": 13.266}, "sites": [["Er", "4e", 0, 0, 0.3389], ["Mg", "2a", 0, 0, 0]], "relaxed_in": "r²SCAN", "starting_structure": "a calculated one from the Materials Project"}, "ground_state": {"method": "r²SCAN", "program": "our DFT code", "energy_above_hull_meV_per_atom": 12, "magnetic_order_without_4f_moments": "ferromagnetic"}, "notes_on_the_results": {"notes": ["Within 1.5 eV of the Fermi level the density of states, per eV and atom and averaged over about 0.1 eV, is highest (1.44) at −0.40 eV. It stays above half of that from −1.13 to −0.03 eV. Within 1.5 eV of the Fermi level it is lowest (0.59) at −1.30 eV.", "The remaining notes are on the crystal's structure and ground state.", "The crystal lies 12 meV per atom above another structure of this formula, one from the Materials Project in space group Cmcm."]}, "run_times": {"this_property": ["Our DFT code, r²SCAN single point with density of states (3 atoms, 10×10×10 k-mesh, 19×19×19 k-mesh for the density of states, spin-polarised): 18 s on 16 vCPUs (AMD EPYC)."]}}